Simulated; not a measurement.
{"formula": "NaGaHfCl6", "space_group": "P-31c", "property": "orbital make-up of the electronic states", "method": {"name": "r²SCAN+rVV10, with Löwdin's projections of the states", "program": "our DFT code", "known_error": "In our tests on 61 crystals, our DFT code and VASP agreed within 0.05 eV on a centre and 1 point on a share nine times in ten, but another choice of orbitals often changes a share by 10 to 60% of itself, and typically moves a centre by 0.1 eV, or by 0.3 for an early metal's d and 0.7 for a metal's p."}, "notes": ["Our DFT code projects the states on free atoms' orbitals, made orthogonal by Löwdin's method, and our own script averages over energy, so counts and shares are approximate.", "A shell's centre is the mean energy of the middle 80% of its filled states, over all its element's atoms, and its marks are the means around their 10% and 90% points. Its count includes its share of the bonds, so a formally empty shell has one too.", "Energies are from the valence-band top, and states are counted down to −17 eV. A shell may have gaps between its marks, so its centre is a mean and needn't be a level. Weight in a distant band can pull a mark far out, and the centre too.", "The shares of the highest filled and the lowest empty state are means over any states that are degenerate with them. Those within 0.3 eV can differ, since a flatter band nearby can outweigh that state.", "The rest of the states lies in shells that aren't named, such as most elements' outer s, or in no orbital, as between the atoms. Most metals' empty p shells aren't projected on, so their neighbours' counts and shares take in part of that weight.", "These states are calculated without spin–orbit coupling, which would split Hf 5d.", "The remaining notes are on the crystal's structure and ground state.", "The gap of a halide in r²SCAN+rVV10 is typically 25 to 35% too narrow, by our tests."], "values": {"filled_shells": {"Ga 4s": {"electrons_per_atom": 2.0, "centre_eV": -2.57, "lower_mark_eV": -5.1, "upper_mark_eV": -0.4}, "Ga 4p": {"electrons_per_atom": 0.8, "centre_eV": null, "lower_mark_eV": null, "upper_mark_eV": -2.2}, "Hf 5d": {"electrons_per_atom": 2.4, "centre_eV": null, "lower_mark_eV": null, "upper_mark_eV": -2.7}, "Cl 3p": {"electrons_per_atom": 5.4, "centre_eV": -2.74, "lower_mark_eV": -4.2, "upper_mark_eV": -1.6}}, "shares_within_0.3_eV_of_the_valence_band_top_percent": {"Cl 3p": 53, "Ga 4s": 43, "Hf 5d": 1, "the rest": 2}, "shares_within_0.3_eV_of_the_conduction_band_bottom_percent": {"Hf 5d": 69, "Ga 4p": 14, "Cl 3p": 11, "the rest": 6}, "shares_of_the_highest_filled_state_percent": {"Cl 3p": 55, "Ga 4s": 43, "the rest": 2}, "shares_of_the_lowest_empty_state_percent": {"Hf 5d": 68, "Ga 4p": 20, "Cl 3p": 6, "the rest": 6}}, "structure": {"cell": {"a": 6.826, "c": 12.107}, "sites": [["Na", "2c", "1/3", "2/3", 0.25], ["Ga", "2b", 0, 0, 0], ["Hf", "2d", "2/3", "1/3", 0.25], ["Cl", "12i", 0.0328, 0.3806, 0.6325]], "relaxed_in": "r²SCAN+rVV10", "starting_structure": "a calculated one from the Alexandria database"}, "ground_state": {"method": "r²SCAN+rVV10", "program": "our DFT code", "energy_above_hull_meV_per_atom": 43, "magnetic_order": "none"}, "notes_on_the_results": {"notes": ["Part of Ga 4p lies far down, among the s bands, which pull its lower mark down to −15.0 eV, and can pull its centre too, which comes out at −5.65 eV, so neither is given as a value.", "Part of Hf 5d lies far down, among the s bands, which pull its lower mark down to −14.9 eV, and can pull its centre too, which comes out at −4.81 eV, so neither is given as a value."]}, "run_times": {"this_property": ["Our DFT code, r²SCAN+rVV10 single point with density of states (18 atoms, 75 k-points, 500-point k-mesh for the density of states): 41 s on 16 vCPUs (Intel Xeon)."]}}